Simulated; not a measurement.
{"formula": "SrMoO4", "space_group": "I4_1/a", "property": "the gap and the moments in a hybrid functional", "method": {"name": "a hybrid functional, starting from the crystal as relaxed in r²SCAN", "program": "dft", "settings": {"hybrid": "r2SCANh"}, "run_in": "r²SCANh", "as_run": ["The DFT code calculated the crystal as relaxed in r²SCAN, with no atom moved, in r²SCANh, which has 10% exact exchange at every range, with the rest of exchange and correlation from r²SCAN."], "in_general": "Bands and any moments are made self-consistent in the hybrid from the ground state's magnetic order, with atoms held and without spin–orbit coupling. The less a crystal screens, the more exact exchange it needs. In our tests against 125 nonmagnetic solids' measured gaps, HSE06 was mostly nearer where PBE0 gave under 5 eV, which averaged 0.5 too wide. PBE0 was nearer above. Beyond 6.5 eV both fell short. The DFT code gives the levels and the moments, and our own scripts find the band edges among them."}, "notes": ["The DFT code calculated the crystal as relaxed in r²SCAN, with no atom moved, in r²SCANh, which has 10% exact exchange at every range, with the rest of exchange and correlation from r²SCAN."], "values": {"band_gap_by_r²SCANh_in_eV": 5.01}, "structure": {"origin_choice": 2, "cell": {"a": 5.411, "c": 11.987}, "sites": [["Sr", "4a", 0, 0.25, 0.125], ["Mo", "4b", 0, 0.25, 0.625], ["O", "16f", 0.138, 0.0137, 0.7065]], "relaxed_in": "r²SCAN", "starting_structure": "a measured one from the Crystallography Open Database"}, "notes_on_the_results": {"notes": ["Band gap (r²SCANh): 5.01 eV, direct, at Γ. r²SCAN's own gap is 4.16 eV, and direct."]}, "run_times": {"this_calculation": ["r²SCANh single point with band energies (12 atoms, 32 k-points, bands at 3 k-points): 47 s on 16 vCPUs (AMD EPYC)."]}}